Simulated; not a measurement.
{"formula": "CeRu2CP", "space_group": "Cmcm", "property": "magnetic ground state among collinear orders", "method": {"name": "r²SCAN", "program": "dft", "known_error": "On compounds of Ce, Yb and the actinides in our tests, it told rightly whether a magnet has a net moment or is an antiferromagnet in 29 of 41, and gave moments to 30 of 43 that have no magnetic order."}, "notes": ["The moments are spins alone, and a site's is that within a sphere whose radius is about 0.4 of its atom's shortest bond.", "r²SCAN leaves the 4f electron of trivalent Ce at the Fermi level, which can make an insulator a metal. A partly filled 4f shell has several states in r²SCAN, and a calculation can end in one that is up to 0.1 eV per atom above the lowest.", "r²SCAN can give a metal moments that are too large, or that the real one lacks, and can choose the wrong order.", "The moment on Ce is the spin alone, without the orbital moment, which opposes the spin and is usually larger."], "caution": "Some of these results are doubtful; see the notes after them.", "structure": {"cell": {"a": 3.876, "b": 11.026, "c": 7.073}, "sites": [["Ce", "4c", 0, 0.4509, 0.25], ["Ru", "8f", 0, 0.1662, 0.0534], ["C", "4a", 0, 0, 0], ["P", "4c", 0, 0.7281, 0.25]], "relaxed_in": "r²SCAN", "starting_structure": "a calculated one from the Materials Project"}, "values": {"magnetic_order": "antiferromagnetic", "kind_of_order_is_decided_in_this_method": false, "net_moment_μB_per_formula_unit": 0.0, "site_moments_μB": {"Ce": [0.66, -0.66]}, "list_of_orders": [{"order": "the ground state's order (spins opposed in none of the Ce–Ce pairs at 3.70 Å, all at 3.88 Å and half at 5.84 Å)", "energy_meV_per_magnetic_atom": -2.5}, {"order": "spins opposed in half of the Ce–Ce pairs at 3.70 Å, all at 3.88 Å and half at 5.84 Å", "energy_meV_per_magnetic_atom": -1.0}, {"order": "parallel spins", "energy_meV_per_magnetic_atom": 0}, {"order": "spins opposed in none of the Ce–Ce pairs at 3.70 Å, none at 3.88 Å and all at 5.84 Å", "energy_meV_per_magnetic_atom": 0.2}, {"order": "spins opposed in all of the Ce–Ce pairs at 3.70 Å, none at 3.88 Å and all at 5.84 Å", "energy_meV_per_magnetic_atom": 13.0}]}, "ground_state": {"method": "r²SCAN", "program": "dft", "energy_above_hull_meV_per_atom": 0}, "notes_on_the_results": {"notes": ["By their coarse meshes of k-points, the list's energies can be several meV off.", "The magnetic order is undecided, since the lowest states are too close to rank with confidence. One of them has a net moment of 0.7 μB per formula unit, and the values are for another. Spins are parallel out to 3.70 Å, and opposed in all of the Ce–Ce pairs at 3.88 Å and in all at 5.36 Å. The spins form alternating (110) layers, 3.7 Å apart.", "This is the lowest state found from 11 collinear starts. The list's distances and energies, per Ce, are from rougher runs with fewer k-points, on the structure relaxed from parallel spins. With the full k-points, and relaxed only where that promised a gain, this state lies 2.6 meV per Ce below parallel spins. Relaxing this order promised next to no gain, so its structure is the one to which the parallel start relaxed. The list leaves out further states, from +1.1 up."]}}